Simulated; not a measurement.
{"formula": "La2Zn5Al", "space_group": "Cmcm", "property": "electric field gradients and quadrupole couplings", "method": {"name": "r²SCAN", "program": "dft", "known_error": "In our tests on 74 crystals, 83 quadrupole couplings of various elements lay typically 10% from the measured ones, and within 25% four times in five, though small ones can be far off."}, "notes": ["The gradients are for atoms at rest. Vzz is the tensor's principal value of largest size. A coupling is the size of eQVzz/h, for the isotope's tabulated quadrupole moment Q (Stone, IAEA, INDC(NDS)-0833, 2021). A site's number counts its element's sites in the structure's order."], "caution": "Some of these results are doubtful; see the notes after them.", "structure": {"cell": {"a": 4.531, "b": 16.507, "c": 8.976}, "sites": [["La", "4a", 0, 0, 0], ["La", "4c", 0, 0.2096, 0.25], ["Zn", "4c", 0, 0.4054, 0.25], ["Zn", "8f", 0, 0.1834, 0.608], ["Zn", "8f", 0, 0.3494, 0.5171], ["Al", "4c", 0, 0.5605, 0.25]], "relaxed_in": "r²SCAN", "starting_structure": "a calculated one from the Alexandria database"}, "values": {"sites": {"La1": {"Vzz_1e21_V_per_m2": 9.78, "asymmetry": 0.91, "isotope": "139La", "quadrupole_coupling_size_MHz": 48.7, "highest_NQR_line_MHz": 9.51}, "La2": {"Vzz_1e21_V_per_m2": 5.35, "asymmetry": 0.32, "isotope": "139La", "quadrupole_coupling_size_MHz": 26.6, "highest_NQR_line_MHz": 5.65}, "Zn1": {"Vzz_1e21_V_per_m2": 3.86, "asymmetry": 0.53, "isotope": "67Zn", "quadrupole_coupling_size_MHz": 11.4, "highest_NQR_line_MHz": 3.25}, "Zn2": {"Vzz_1e21_V_per_m2": 3.44, "asymmetry": 0.09, "isotope": "67Zn", "quadrupole_coupling_size_MHz": 10.1, "highest_NQR_line_MHz": 3.04}, "Zn3": {"Vzz_1e21_V_per_m2": 3.72, "asymmetry": 0.17, "isotope": "67Zn", "quadrupole_coupling_size_MHz": 11.0, "highest_NQR_line_MHz": 3.27}, "Al": {"Vzz_1e21_V_per_m2": 0.51, "asymmetry": 0.29, "Vzz_axis": "along a", "isotope": "27Al", "quadrupole_coupling_size_MHz": 1.8, "highest_NQR_line_MHz": 0.531}}}, "ground_state": {"method": "r²SCAN", "program": "dft", "energy_above_hull_meV_per_atom": 23, "magnetic_order": "none"}, "notes_on_the_results": {"notes": ["By Löwdin's projections, Al's p orbital along the axis of Vzz holds 0.92 electrons, and the two across it 1.01 each on average. These counts move charge from anions to cations, so they compare only between sites with like neighbours, and to about 0.03 electron. In our tests an imbalance of under 0.2 electron followed the gradient poorly.", "At La1, La2, Zn1, Zn2 and Zn3, a coarser mesh of k-points may change the gradient by up to a quarter, or by 0.04 × 10²¹ V/m² where it is small.", "Where the asymmetry is near 1, Vzz's sign and axis say little."]}, "run_times": {"this_property": ["r²SCAN single point with electric field gradients, 2 runs (16 atoms): 20 s (270 k-points) and 34 s (600 k-points) on 16 vCPUs (AMD EPYC).", "r²SCAN single point (16 atoms, 270 k-points): 32 s on 16 vCPUs (AMD EPYC).", "Together these used 23 vCPU-minutes."]}}